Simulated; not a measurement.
{"formula": "AlCl3", "space_group": "C2/m", "property": "surface energy and band edges", "of": {"face": "(1 1 0)", "termination": "Cl, with Al at 0.48 Å beneath it as cut"}, "method": {"name": "r²SCAN+rVV10 on a slab, with HSE06 for the band edges that are marked so", "program": "dft", "known_error": "In our tests on ten faces, ionisation energies were on average 0.4 eV off in HSE06 and 0.8 in r²SCAN, and up to 1.1 and 1.7 too low (MgO), and seven faces' affinities 0.3 and 0.4 eV off on average, and up to 0.9 and 1.2; the surface energy is untested."}, "notes": ["The band edges are the crystal's own, and leave out the face's states in the gap.", "Layers, chains or molecules can stay where the learned potential left them, with forces under the limit, so the outer atoms' moves are unsure.", "The cut breaks 11.2 Al–Cl (2.32 Å) bonds per nm², for the two new faces together.", "The slab is bare and stoichiometric. A learned potential (PET-OMat) chose its cut and starting positions, from which r²SCAN+rVV10 relaxed it, with its middle held. A reconstruction may have been missed.", "The remaining notes are on the crystal's structure and ground state.", "The gap of a halide in r²SCAN+rVV10 is typically 25 to 35% too narrow, by our tests."], "caution": "Some of these results are doubtful; see the notes after them.", "values": {"surface_energy_J_per_m2": 0.27, "ionisation_energy_eV": 9.23, "electron_affinity_eV": 3.46, "ionisation_energy_hse06_eV": 9.85, "electron_affinity_hse06_eV": 3.26, "gap_at_face_eV": 5.18, "filled_surface_states_above_valence_top_eV": 0.59, "tensile_surface_stress_averaged_over_directions_N_per_m": 0.0, "outer_atoms_move_out_from_slab_middle_A": {"Cl": 0.9}}, "structure": {"cell": {"a": 5.924, "b": 10.254, "c": 6.12, "beta": 108.36}, "sites": [["Al", "4g", 0, 0.1665, 0], ["Cl", "4i", 0.2165, 0, 0.2294], ["Cl", "8j", 0.2478, 0.1783, 0.7727]], "relaxed_in": "r²SCAN+rVV10", "starting_structure": "a measured one from the Crystallography Open Database", "slab": {"atoms": 40, "thickness_A": 24.7, "surface_cell": {"a": 5.92, "b": 6.12, "gamma": 99.1}}}, "ground_state": {"method": "r²SCAN+rVV10", "program": "dft", "energy_above_hull_meV_per_atom": 0, "magnetic_order": "none"}, "notes_on_the_results": {"notes": ["Relaxing moves Cl atoms by up to 1.6 Å, so the values are of a face that has rearranged, and may no longer end as it was cut.", "Another cut of this face gives 0.3 J/m²."]}, "run_times": {"this_property": ["The learned potential PET-OMat, first guess at the structure, which DFT may not use (8 atoms): 14 s on 4 vCPUs (Intel Xeon).", "The learned potential PET-OMat, screening and relaxations of candidate slabs, 3 runs (at most 128 atoms): from 38 s (1 face) to 5.9 min (16 faces) on 16 vCPUs (AMD EPYC), summing to 7.3 min.", "r²SCAN+rVV10 relaxation in a fixed cell, 2 runs (24 atoms, 9 k-points, cell with vacuum): 15 s (3 steps) and 15 s (4 steps) on 4 vCPUs (Intel Xeon 6975P-C).", "r²SCAN+rVV10 relaxation in a fixed cell (24 atoms, 9 k-points, cell with vacuum, 11 steps): 4 s on one H100 GPU.", "r²SCAN+rVV10 single point, 6 runs: from 8 s (8 atoms, 80 k-points) to 26 s (24 atoms, 16 k-points, cell with vacuum) on 4 vCPUs (Intel Xeon), summing to 95 s.", "r²SCAN+rVV10 relaxation in a fixed cell, 7 runs (9 k-points, cell with vacuum): from 9 s (32 atoms, 2 steps) to 15 s (24 atoms, 7 steps) on 16 vCPUs (AMD EPYC), summing to 83 s.", "r²SCAN+rVV10 single point, 7 runs (16 k-points, cell with vacuum): from 10 s (24 atoms) to 19 s (40 atoms) on 16 vCPUs (AMD EPYC), summing to 96 s.", "r²SCAN+rVV10 single point, 5 runs (24 atoms, cell with vacuum): from 12 s to 16 s (both of those: 6 k-points) on 4 vCPUs (AMD EPYC), summing to 72 s.", "r²SCAN+rVV10 single point with band energies, 5 runs (16 k-points, cell with vacuum): from 26 s (32 atoms, bands at 29 k-points) to 45 s (40 atoms, bands at 29 k-points) on 16 vCPUs (AMD EPYC), summing to 2.8 min.", "r²SCAN+rVV10 single point with band energies, 2 runs (8 atoms, bands at 1 k-point): 5 s (30 k-points) and 5 s (36 k-points) on 4 vCPUs (AMD EPYC).", "HSE06 single point with band energies (8 atoms, 30 k-points, bands at 4 k-points): 13 s on 16 vCPUs (Intel Xeon).", "HSE06 single point, 5 runs (24 atoms, cell with vacuum): from 17 s to 30 s (both of those: 6 k-points) on 16 vCPUs (AMD EPYC), summing to 2.0 min.", "Together these used 4.3 vCPU-hours and 4 s of an H100.", "These runs were for 5 cuts of its faces together."]}}